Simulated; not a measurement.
{"formula": "C11H14N4O2", "space_group": "P1", "property": "effective masses", "method": {"name": "r²SCAN+rVV10 without spin–orbit coupling or phonons, as the bare bands' conductivity masses, averaged over each edge's carriers at 300 K", "program": "The DFT code and BoltzTraP2 26.3.1"}, "notes": ["A carrier's mass is the harmonic mean over directions.", "The distance to the next band is the least at one k-point, among the states within 0.1 eV of the edge.", "A density-of-states mass gives the effective density of states at 300 K, and can lie under the conductivity mass where a band isn't parabolic.", "Values are capped at 50 mₑ. A heavier mass is only rough, and the interpolation's noise can make it far too light.", "Coordinates of k are in the reciprocal axes of the conventional cell.", "The remaining notes are on the crystal's structure and ground state.", "In a crystal of molecules, the gap in r²SCAN+rVV10 was typically 35 to 45% narrower than by G₀W₀ in our tests."], "values": {"electron_mass_mₑ": 22, "electron_masses_by_direction_mₑ": {"at 13° from [110]": 11, "at 15° from [011]": 26, "at 23° from [1−11]": "over 50"}, "electron_density_of_states_mass_mₑ": 11, "effective_density_of_conduction_states_at_300_K_per_cm3": 8.6e+20, "conduction_bottom_at": "zone-boundary point k = (0.5, −0.5, 0)", "distance_to_the_next_conduction_band_eV": 0.05, "hole_mass_mₑ": 11, "hole_masses_by_direction_mₑ": {"at 2° from a": 4.0, "at 6° from the normal to the ab plane": "over 50", "at 5° from the normal to the ac plane": "over 50"}, "hole_density_of_states_mass_mₑ": 9.9, "effective_density_of_valence_states_at_300_K_per_cm3": 7.8e+20, "valence_top_at": "zone-boundary point k = (0, 0, 0.5)", "distance_to_the_next_valence_band_eV": 0.09}, "structure": {"cell": {"a": 7.628, "b": 8.381, "c": 9.072, "alpha": 92.11, "beta": 107.35, "gamma": 90.48}, "sites": [["C", "1a", 0, 0, 0], ["C", "1a", -0.0102, 0.3442, 0.3106], ["C", "1a", 0.0221, 0.3963, 0.8741], ["C", "1a", 0.0429, 0.4857, 0.3953], ["C", "1a", 0.0723, 0.9057, 0.1445], ["C", "1a", 0.0859, 0.0514, 0.376], ["C", "1a", 0.087, 0.2265, 0.4076], ["C", "1a", 0.1824, 0.7648, 0.1195], ["C", "1a", 0.3588, 0.9484, 0.8098], ["C", "1a", 0.4453, 0.4115, 0.2779], ["C", "1a", 0.5089, 0.7224, 0.8596], ["C", "1a", 0.5229, 0.8873, 0.8969], ["C", "1a", 0.5166, 0.3981, 0.0597], ["C", "1a", 0.5337, 0.4964, 0.1927], ["C", "1a", 0.5783, 0.4297, 0.923], ["C", "1a", 0.5789, 0.8367, 0.5003], ["C", "1a", 0.6064, 0.9205, 0.3807], ["C", "1a", 0.6496, 0.5994, 0.9195], ["C", "1a", 0.7313, 0.3408, 0.6552], ["C", "1a", 0.7958, 0.9151, 0.4026], ["C", "1a", 0.8159, 0.4103, 0.818], ["C", "1a", 0.8944, 0.9785, 0.2981], ["H", "1a", 0.0041, 0.6075, 0.3693], ["H", "1a", 0.0632, 0.277, 0.8485], ["H", "1a", 0.0737, 0.4218, 0.9984], ["H", "1a", 0.0852, 0.4805, 0.8153], ["H", "1a", 0.1169, 0.0495, 0.9698], ["H", "1a", 0.0947, 0.6834, 0.0312], ["H", "1a", 0.1532, -0.0069, 0.4835], ["H", "1a", 0.1241, 0.8248, 0.656], ["H", "1a", 0.2324, 0.5258, 0.6216], ["H", "1a", 0.2358, 0.7021, 0.2262], ["H", "1a", 0.2967, 0.8035, 0.0795], ["H", "1a", 0.3089, 0.1845, 0.2243], ["H", "1a", 0.3097, 0.0691, 0.7998], ["H", "1a", 0.4198, 0.4385, 0.3867], ["H", "1a", 0.4672, 0.3981, 0.817], ["H", "1a", 0.4568, 0.8088, 0.5318], ["H", "1a", 0.5048, -0.0232, 0.2901], ["H", "1a", 0.5819, 0.3469, 0.6215], ["H", "1a", 0.636, 0.9528, 0.9762], ["H", "1a", 0.5983, 0.6129, 0.2226], ["H", "1a", 0.7355, 0.639, 0.035], ["H", "1a", 0.7685, 0.2156, 0.6497], ["H", "1a", 0.7706, 0.7166, 0.6779], ["H", "1a", 0.782, 0.4048, 0.5729], ["H", "1a", 0.807, 0.0666, 0.2255], ["H", "1a", 0.8954, 0.3298, 0.1955], ["H", "1a", 0.9147, 0.0986, 0.017], ["H", "1a", 0.9202, 0.9219, 0.904], ["O", "1a", 0.1846, 0.0115, 0.2668], ["O", "1a", 0.738, 0.3392, 0.9243], ["O", "1a", 0.7683, 0.5789, 0.8224], ["O", "1a", 0.9306, 0.8502, 0.2031], ["N", "1a", 0.1629, 0.4481, 0.5317], ["N", "1a", 0.1928, 0.2908, 0.5423], ["N", "1a", 0.2573, 0.824, 0.7291], ["N", "1a", 0.3455, 0.6848, 0.7575], ["N", "1a", 0.3848, 0.2735, 0.1972], ["N", "1a", 0.4252, 0.2621, 0.0633], ["N", "1a", 0.745, 0.7879, 0.5846], ["N", "1a", 0.8805, 0.8339, 0.528]], "relaxed_in": "r²SCAN+rVV10", "starting_structure": "a measured one from the Crystallography Open Database"}, "ground_state": {"method": "r²SCAN+rVV10", "program": "dft", "energy_above_hull_meV_per_atom": 237, "magnetic_order": "none"}, "notes_on_the_results": {"notes": ["Electrons, whose edge lies at the zone-boundary point k = (0.5, −0.5, 0): 11.3 mₑ at 13° from [110], 26.2 at 15° from [011] and 99 at 23° from [1−11], with a harmonic mean of 21.9. Their density-of-states mass, with all bands and valleys, is 10.6 mₑ. At the edge's own wavevector, the next band lies 0.15 eV higher. Among the states within 0.1 eV of the edge, that vertical distance falls to about 0.05 eV.", "Holes, whose edge lies at the zone-boundary point k = (0, 0, 0.5): 3.97 mₑ at 2° from a, 67 at 6° from the normal to the ab plane and 88 at 5° from the normal to the ac plane, with a harmonic mean of 10.8. Their density-of-states mass, with all bands and valleys, is 9.87 mₑ. At the edge's own wavevector, the next band lies 0.28 eV lower. Among the states within 0.1 eV of the edge, that vertical distance falls to about 0.09 eV."], "on_the_method": {"known_error": "We have no test on crystals of molecules or on bands as narrow as its electrons' and holes', whose masses depend strongly on the functional, and whose real carriers often hop as small polarons."}}, "run_times": {"this_property": ["r²SCAN+rVV10 single point with band energies, 4 runs (62 atoms, 3×3×3 k-mesh): from 35 s (bands at 61 k-points) to 1.7 min (bands at 320 k-points) on 16 vCPUs, summing to 4.2 min.", "BoltzTraP2, band interpolation and Boltzmann transport (62 atoms, 8 bands, 201 irreducible k-points): 3 s on 4 vCPUs (Intel Xeon).", "Together these used 67 vCPU-minutes."]}}